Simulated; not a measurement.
{"formula": "RbHg3Br7", "space_group": "C2/m", "property": "band gap under pressure", "method": {"name": "r²SCAN+rVV10, from cells of slightly less and more volume with the shape and atoms relaxed, at 0 K", "program": "dft", "known_error": "In our tests of r²SCAN on nine mostly stiff crystals without moments, the gap's dE/d ln V was on average 1.0 eV from the measured one and its dE/dP 7 meV per GPa, though a soft crystal's error per GPa can be many times that."}, "notes": ["Its molecules, chains or layers are only weakly bound to one another, so the modulus, and any slope per GPa, is rough.", "The slopes leave out spin–orbit coupling, which can change them.", "The remaining notes are on the crystal's structure and ground state.", "The gap of a halide in r²SCAN+rVV10 is typically 25 to 35% too narrow, by our tests."], "values": {"gap_slope_with_pressure_meV_per_GPa": -175, "gap_slope_with_log_volume_eV": 2.42, "least_direct_gap_slope_with_log_volume_eV": 2.62, "hydrostatic_bulk_modulus_GPa": 13.8}, "structure": {"cell": {"a": 9.218, "b": 11.412, "c": 6.67, "beta": 95.72}, "sites": [["Rb", "2a", 0, 0, 0], ["Hg", "2b", 0, 0.5, 0], ["Hg", "4h", 0, 0.2627, 0.5], ["Br", "2c", 0, 0, 0.5], ["Br", "4i", 0.3432, 0, 0.2802], ["Br", "8j", 0.1615, 0.2838, 0.2221]], "relaxed_in": "r²SCAN+rVV10", "starting_structure": "a calculated one from the Alexandria database"}, "ground_state": {"method": "r²SCAN+rVV10", "program": "dft", "energy_above_hull_meV_per_atom": 24, "band_gap_eV": 2.02, "band_gap_with_spin_orbit_eV": 1.99, "magnetic_order": "none"}, "notes_on_the_results": {"notes": ["With 2% less and more volume (steps of 0.02 in ln V), and the shape and atoms relaxed, the pressure changes by +0.30 and −0.25 GPa, which is a bulk modulus of 13.8 GPa. Each 1% of volume changes a by 0.51%, b by 0.31% and c by 0.17%, and the angles too.", "The r²SCAN+rVV10 gap changes by −49 meV when squeezed and by +48 meV when stretched, so dE/d ln V is 2.42 eV and dE/dP is −175.5 meV per GPa.", "The least direct gap changes by −55 meV when squeezed and by +50 meV when stretched, so its dE/d ln V is 2.62 eV and its dE/dP is −190.1 meV per GPa."]}, "run_times": {"this_property": ["r²SCAN+rVV10 relaxation in a fixed cell, 9 runs (11 atoms, 120 k-points): from 9 s to 50 s (both of those: 1 step) on 16 vCPUs (Intel Xeon), summing to 3.2 min.", "r²SCAN+rVV10 single point with band energies, 3 runs (11 atoms, bands at 49 k-points): from 6 s (30 k-points) to 12 s (24 k-points) on 16 vCPUs (Intel Xeon), summing to 26 s.", "Together these used 58 vCPU-minutes."]}}